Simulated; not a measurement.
{"property": "XPS core-level shifts at a defect", "host": "silicon", "formula": "Si", "space_group": "Fd-3m", "defect": "Ru on a site of Si", "symbol": "Ru_Si(0)", "charge": 0, "series": ["Core-level shifts of the host's atoms around a guest on a site of Si in silicon"], "method": "Every value is calculated by DFT, and not measured, in the plane-wave PAW program VASP 6.6.1. The cell has 216 sites, on a lattice from r²SCAN in our DFT code, with one mean-value k-point, a cutoff of 320 eV and the PAW files Ru_pv and Si_GW. The start is the lowest state of this charge in an earlier search of many sites, shapes and spins, in r²SCAN and HSE06. Its relaxation is in the meta-GGA r²SCAN, as a closed shell. That state's bonds, charges and core levels are used to choose at most three atoms, within 5.5 Å of the defect. On that structure, r²SCAN, the screened hybrid HSE06 and the GGA PBEsol give each one's binding energy as the difference of two total energies (ΔSCF), without and with a whole core hole. Its electron leaves the cell, the valence electrons relax, and the atoms and the other core electrons are held. The hole has no spin, and there is no spin–orbit coupling. Such an energy holds a constant of the PAW file, so only its shift is given, from a reference in the same supercell. Our own code aligns each cell with the perfect one by its far atoms' core levels, and takes out the potential of a charged defect's images, as Kumagai and Oba's point charges (Phys. Rev. B 89, 195205) in the crystal's calculated static permittivity. The warm-ups start from neutral atoms' density, which in a charged cell draws a harmless warning from VASP's mixer (BRMIX).", "definitions": "A positive shift is to a higher binding energy. It's that between two peaks of one sample, with one Fermi level, in the limit of few defects. A defect that moves the Fermi level also moves all the peaks together, which isn't counted. A charged defect's own potential is counted, with no screening by free carriers or by a nearby defect of the other sign. The initial-state part is from the Kohn–Sham core level in the ground state, and the screening part is the rest, which is negative where the electrons screen the hole better than at the reference. The final state is the one that an SCF with a closed shell reached, and there are no satellites, widths or intensities. Few atoms lie beside a dilute defect, so a shift doesn't show that its peak could be seen. A small v is a vacancy.", "lab_check": "This method missed its lab check, whose mark was a mean miss of 25%. On 36 shifts of a host's atom with one or two known bonds changed, r²SCAN's mean miss was 0.63 eV, or 56% of the measured shifts' mean size (59% in HSE06 and 52% in PBEsol). Of the 34 that were measured at 0.3 eV or more, it gave 33 the right sign and 1 almost no shift, but it gave the smaller shift of Si–H in silicon the wrong sign. All are lines of O, C, Si, Ge or As, so no metal's line was checked, and none was measured at a lone defect in a bulk crystal. They are of the same bond at a surface, at an interface or in a film, where its strain, screening and charge differ. Our shift was too large in 13 of the 14 where our defect was charged (mostly O–H), and too small in 15 of the 22 where it was neutral. On 6 shifts between two forms of a guest, mostly in heavily doped or implanted samples, r²SCAN's mean miss was 2.55 eV (89%), with every sign right. Most of that miss is from two shifts in SiO₂ between forms of opposite charge, which it made about 2.5 times too large.", "known_error": "In our tests in r²SCAN, a cell about twice as large moved 35 shifts at 16 charged defects by a mean 0.02 eV (1.5% of their mean size) and at most 0.08, and 12 shifts at 6 neutral ones by a mean 0.04 eV (6%) and at most 0.15, at a deep defect in silicon. A cutoff of 600 eV with harder PAW files for the light elements moved 20 shifts by a mean 0.01 eV (0.7%). Like atoms' core levels in the perfect cells differ by up to 0.04 eV, and mostly by under 0.01, so a shift of under 0.1 eV means little. Searching 47 defects again, with three times the random moves, found a state that was over 0.1 eV lower at 5 of their 154 stable charges (3%), all in oxides.", "notes": ["Ru's own line isn't given, as this defect is the reference for Ru's other forms in this crystal.", "With one k-point, atoms that should be alike beside a deep defect in silicon can differ in their places and shifts, and the most shifted of them is the one given. ", "In our tests on a few gas molecules, the frozen core of this PAW file for Si made Si 2p shifts about 10% larger than all-electron ΔSCF's in PySCF with bonds to F or Cl, and about 20% with bonds to O."], "lines": [{"line": "Si 2p", "atom": "Si5", "which": "the Si whose bonds the defect changes most, or one of several such, which is on or near a site of its own, 2.3 Å from the nearest part of the defect", "neighbours_in_r²SCAN": "1 Ru at 2.32 Å and 3 Si at 2.37 Å", "against": "the line of Si in the perfect crystal", "shift_eV": {"r²SCAN": -0.22, "HSE06": -0.2, "PBEsol": -0.21}, "agreement_between_methods": "The three methods agree on the sign. They span 0.02 eV, or 10% of their mean size.", "parts_in_r²SCAN_eV": {"initial_state": -0.16, "screening": -0.06}, "alignment_and_images_included_in_r²SCAN_eV": -0.01, "reference_sites_in_r²SCAN": [{"neighbours": "4 Si at 2.36 Å"}]}], "structure_in_r²SCAN": {"shape": "One Ru lies on a 4-fold site of Si, with 4 Si at 2.31 to 2.32 Å.", "largest_force_eV_per_Å": 0.02, "triplet_above_the_closed_shell_at_this_structure_and_k_point_eV": 1.1, "nearest_and_most_shifted_atoms": {"columns": "atom, x, y and z (Å from the defect's middle), and initial-state shift (eV; Si 2p) from its own site in the perfect crystal, or for one of the defect's own atoms from its reference", "rows": ["Ru1 0.000 0.000 0.000 –", "Si2 1.330 -1.348 -1.327 -0.16", "Si3 -1.347 1.330 -1.328 -0.15", "Si4 1.329 1.330 1.349 -0.15", "Si5 -1.337 -1.337 1.339 -0.16", "Si6 2.708 -0.001 -2.705 -0.03", "Si7 -0.001 2.708 -2.706 -0.03", "Si8 2.708 2.708 0.004 -0.03", "Si9 -0.017 -2.724 -2.705 -0.02", "Si10 -2.724 -0.017 -2.705 -0.02", "Si11 -2.724 2.708 0.020 -0.02", "Si12 2.708 -2.724 0.020 -0.02", "Si13 2.708 -0.017 2.726 -0.02", "Si14 -0.017 2.708 2.726 -0.02", "Si15 -2.721 -2.721 0.004 -0.04", "Si16 -0.001 -2.721 2.723 -0.04", "Si17 -4.093 -1.371 -1.350 -0.04", "Si18 -1.371 -4.093 -1.351 -0.04", "Si19 1.353 -4.093 1.374 -0.04", "Si20 1.353 -1.371 4.095 -0.04"]}, "primitive_cell_Å": ["0.0000 2.7221 -2.7221", "-2.7221 -2.7221 0.0000", "0.0000 2.7221 2.7221"], "supercell_matrix": [[-3, -6, -3], [-3, 0, 3], [-3, 0, -3]], "nearest_image_Å": 16.3}, "run_times": ["r²SCAN relaxation in VASP, with core levels and a triplet's single point (216 atoms): 946 s on 16 vCPUs (AMD EPYC).", "r²SCAN relaxation of the perfect cell in VASP, with core levels and Bader charges (216 atoms): 466 s on 16 vCPUs (AMD EPYC).", "r²SCAN single point in VASP, and its Bader charges in critic2 (216 atoms): 447 s on 16 vCPUs (Intel Xeon).", "r²SCAN single points without a core hole and with each, in VASP, from a semilocal warm-up, 2 runs (216 atoms): 488 to 777 s each on 16 vCPUs (AMD EPYC, Intel Xeon).", "HSE06 single point without a core hole, in VASP, from a semilocal warm-up, 2 runs (216 atoms): 1,251 to 1,719 s each on 16 vCPUs (AMD EPYC).", "HSE06 single point with a core hole, in VASP, from a semilocal warm-up, 2 runs (216 atoms): 870 to 1,047 s each on 16 vCPUs (AMD EPYC).", "PBEsol single points without a core hole and with each, in VASP, from a semilocal warm-up, 2 runs (216 atoms): 247 to 297 s each on 16 vCPUs (AMD EPYC, Intel Xeon).", "PBEsol single point without a core hole, in VASP, from a semilocal warm-up (216 atoms): 156 s on 16 vCPUs (AMD EPYC)."]}